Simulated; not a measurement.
{"formula": "Li2ZnSn2", "space_group": "I4_1/amd", "property": "orbital make-up of the electronic states", "method": {"name": "r²SCAN, with Löwdin's projections of the states", "program": "our DFT code", "known_error": "In our tests on 61 crystals, our DFT code and VASP agreed within 0.05 eV on a centre and 1 point on a share nine times in ten, but another choice of orbitals often changes a share by 10 to 60% of itself, and typically moves a centre by 0.1 eV, or by 0.3 for an early metal's d and 0.7 for a metal's p."}, "notes": ["Our DFT code projects the states on free atoms' orbitals, made orthogonal by Löwdin's method, and our own script averages over energy, so counts and shares are approximate.", "A shell's centre is the mean energy of the middle 80% of its filled states, over all its element's atoms, and its marks are the means around their 10% and 90% points. Its count includes its share of the bonds, so a formally empty shell has one too.", "In our tests against measurement (in arXiv:1505.05245 and arXiv:2007.11150), r²SCAN put the d states of Zn and Cd 1.6 to 3.2 eV too high.", "Energies are from the Fermi level, and states are counted down to −17 eV. A shell may have gaps between its marks, so its centre is a mean and needn't be a level. Weight in a distant band can pull a mark far out, and the centre too.", "Densities of states are of both spins, and are converged to about 5%, except beside narrow peaks and in dips. Those at the Fermi level are averaged over about 0.1 eV, so beside a steep edge they take in its tail.", "The rest of the states lies in shells that aren't named, such as most elements' outer s, or in no orbital, as between the atoms. Most metals' empty p shells aren't projected on, so their neighbours' counts and shares take in part of that weight.", "These states are calculated without spin–orbit coupling, which would split Sn 5p."], "values": {"filled_shells": {"Zn 3d": {"electrons_per_atom": 10.0, "centre_eV": -8.27, "lower_mark_eV": -8.5, "upper_mark_eV": -8.0}, "Sn 5s": {"electrons_per_atom": 1.5, "centre_eV": -8.06, "lower_mark_eV": -10.1, "upper_mark_eV": -3.8}, "Sn 5p": {"electrons_per_atom": 3.4, "centre_eV": -3.24, "lower_mark_eV": -6.8, "upper_mark_eV": -1.3}}, "states_at_the_fermi_level_per_eV_per_atom": 0.084, "mean_states_per_eV_per_atom_in_ranges_from_the_fermi_level": {"−1.5 to 0 eV": 0.14, "−0.3 to 0 eV": 0.05, "0 to 0.3 eV": 0.13, "0 to 1.5 eV": 0.36}, "shares_at_the_fermi_level_percent": {"Sn 5p": 66, "Sn 5s": 17, "Zn 3d": 1, "the rest": 16}, "states_at_the_fermi_level_per_eV_per_atom_of_its_element": {"Zn 3d": 0.003, "Sn 5s": 0.036, "Sn 5p": 0.14}}, "structure": {"origin_choice": 2, "cell": {"a": 4.558, "c": 19.542}, "sites": [["Li", "8e", 0, 0.25, 0.0494], ["Zn", "4a", 0, 0.75, 0.125], ["Sn", "8e", 0, 0.25, 0.2007]], "relaxed_in": "r²SCAN", "starting_structure": "a calculated one, made by putting other elements into a structure from the Materials Project or the Crystallography Open Database and relaxing it with the learned potential PET-OMat"}, "ground_state": {"method": "r²SCAN", "program": "our DFT code", "energy_above_hull_meV_per_atom": 0, "magnetic_order": "none"}, "notes_on_the_results": {"notes": ["Within 1.5 eV of the Fermi level the density of states, per eV and atom and averaged over about 0.1 eV, is highest (0.55) at +1.00 eV. Within 1.5 eV of the Fermi level it is lowest (0.048) at −0.15 eV."]}, "run_times": {"this_property": ["Our DFT code, r²SCAN single point with density of states (10 atoms, 8×8×8 k-mesh, 15×15×15 k-mesh for the density of states): 25 s on 16 vCPUs (Intel Xeon)."]}}